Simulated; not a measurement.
{"formula": "Mo2SeS3", "space_group": "P3m1", "property": "self-trapping of a carrier as a small polaron", "of": {"carrier": "hole"}, "method": {"name": "r²SCAN+rVV10 supercell at one k-point, searched from several distortions in PBEsol, with the carrier's self-interaction avoided by taking its energy from an orbital of the distorted, neutral cell and its forces from a run with a twentieth of it", "program": "VASP 6.6.1, with our DFT code for the permittivities", "known_error": "In 34 cases in oxides and halides, of which only three were free holes, it agreed with measurement on whether a carrier traps itself."}, "notes": ["Only a few of the crystal's bonds and sites were distorted, so a trap elsewhere isn't ruled out."], "caution": "The crystal's structure or ground state is in some doubt; see the notes after the results.", "values": {"trapping_energy_eV": 0.0}, "structure": {"cell": {"a": 3.205, "c": 12.595}, "sites": [["Mo", "1a", 0, 0, 0], ["Mo", "1b", "1/3", "2/3", 0.4899], ["Se", "1a", 0, 0, 0.6252], ["S", "1a", 0, 0, 0.3682], ["S", "1b", "1/3", "2/3", 0.1228], ["S", "1b", "1/3", "2/3", 0.8773]], "relaxed_in": "r²SCAN+rVV10", "starting_structure": "a calculated one from the Materials Project"}, "ground_state": {"method": "r²SCAN+rVV10", "program": "our DFT code", "energy_above_hull_meV_per_atom": 7, "magnetic_order": "none"}, "notes_on_the_results": {"notes": ["The supercell has 54 atoms, and its images lie 9.6 Å apart. In that cell, at one mean-value k-point, away from Γ, VASP relaxed seven starting distortions with PBEsol, in which none bound the hole, and then the likeliest of them with r²SCAN+rVV10. In r²SCAN+rVV10, at that k-point, the undistorted cell's highest filled orbital is 68% on Mo and 30% on S, counting only what lies within spheres about the atoms.", "No self-trapped hole was found. From the likeliest starting structure it spread too far to count as localised in both functionals, even when the forces that it exerts on the atoms were artificially increased. So the trapping energy is given as 0. A large polaron, wider than the cell, isn't ruled out.", "A starting distortion around a single atom was calculated for Mo, S and Se. A lower state may have been missed, since the starting structures covered one of the three sites of S.", "The remaining notes are on the crystal's structure and ground state.", "An estimate puts this formula's other structure higher. It rests on a stored DFT result in our DFT code's r²SCAN, shifted by a fit to the scale of our DFT code's r²SCAN+rVV10. Only the shift depends on a structure that a learned potential relaxed.", "At its size, the gap in r²SCAN+rVV10 is typically 20 to 40% too narrow, by our tests, and can be under half the real one."]}, "run_times": {"this_property": ["Our DFT code, r²SCAN single point, 2 runs (6 atoms): 5 s (98 k-points) and 9 s (432 k-points) on 4 vCPUs (Intel Xeon).", "Our DFT code, r²SCAN single point with band energies, 2 runs (6 atoms, 225 k-points): 8 s (bands at 17 k-points) and 17 s (bands at 179 k-points) on 4 vCPUs (Intel Xeon).", "Our DFT code, r²SCAN DFPT Γ-point phonons, permittivity and Born charges with their ground state (6 atoms, 225 k-points, 225-point k-mesh for the density and further k-points of its own for the field's response): 19 s on 16 vCPUs (AMD EPYC)."]}}